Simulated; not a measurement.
{"formula": "Ba2Pd5Ge3", "space_group": "Ibam", "property": "relaxed structure and formation energy", "method": {"name": "r²SCAN", "program": "dft", "known_error": "On alloys and other crystals with few anions or none in our tests, it missed measured formation enthalpies by 0.05 eV per atom and volumes by 1.5% on average. Its competing phases and elements may have used any of our builds. Put on one zero, their energies agreed within 0.13 meV per atom in nine of ten, but about one magnetic run in fifty ended in another state."}, "notes": ["A learned potential took the relaxation's first steps, and DFT finished it. No distortion of lower symmetry was looked for, except any that an order of spins or orbitals brings, so the crystal may be unstable against one.", "The hull is built from a list of measured and predicted phases of these elements, in the same method. Most of those were relaxed by a learned potential and then loosely by DFT, which in a few left the potential's cell as it was.", "In our tests the cohesive energies of 22 transition metals missed by 0.4 eV per atom on average, and a compound carries its elements' errors in proportion.", "The states at the Fermi level are averaged over about 0.1 eV.", "A label such as Pd1 counts that element's sites, in the structure's order.", "The formation energy is relative to bcc Ba, fcc Pd (ferromagnetic in r²SCAN, unlike the real metal; the moments lower that metal by about 10 meV per Pd atom) and diamond Ge.", "Our list of phases has no other structure of this formula, so none was compared."], "values": {"formation_energy_eV_per_atom": -0.647, "energy_above_hull_meV_per_atom": 62, "cohesive_energy_eV_per_atom": 4.27, "band_gap_eV": 0.0, "states_at_fermi_level_per_eV_per_atom": 0.58, "unenhanced_sommerfeld_coefficient_mJ_per_K2_per_mol_of_atoms": 1.36, "density_g_per_cm3": 8.04, "volume_Å3_per_atom": 21.15, "magnetic_order": "none", "dimensions_of_bonding": 3, "is_polar": false, "nearest_neighbours_Å": {"Pd–Ge": 2.49, "Ba–Pd": 3.3}, "neighbours": {"Ba": "10 Pd at 3.30 to 3.53 Å and 6 Ge at 3.44 to 3.55 Å [1 more Ge at 3.73 Å]", "Pd1": "4 Ge at 2.54 Å, 4 Pd (2 at 3.04 and 2 at 3.23 Å) and 4 Ba at 3.47 Å", "Pd2": "2 Ge at 2.49 Å (107° apart), 5 Pd (2 at 2.85, 1 at 3.04 and 2 at 3.23 Å) and 4 Ba (2 at 3.30 and 2 at 3.44 Å) [1 more Ge at 3.42 Å]", "Pd3": "3 Ge (2 at 2.52 and 1 at 2.60 Å), 2 Pd at 2.85 Å and 4 Ba (1 at 3.38, 2 at 3.47 and 1 at 3.53 Å)", "Ge1": "4 Pd at 2.52 Å, 2 Ge at 3.23 Å and 4 Ba at 3.44 Å [2 more Pd at 3.42 Å]", "Ge2": "5 Pd (2 at 2.49, 2 at 2.54 and 1 at 2.60 Å) and 4 Ba (1 at 3.45, 2 at 3.51 and 1 at 3.55 Å) [1 more Ba at 3.73 Å]"}, "lowest_mixture_of_other_formulas": [{"formula": "BaPd5Ge3", "space_group": "Cmcm", "share_of_atoms": 0.45, "formation_energy_eV_per_atom": -0.649, "structure_is_from": "Alexandria"}, {"formula": "BaPdGe", "space_group": "P2_13", "share_of_atoms": 0.3, "formation_energy_eV_per_atom": -0.822, "structure_is_by_analogy": true}, {"formula": "BaPd3Ge", "space_group": "I4_1md", "share_of_atoms": 0.25, "formation_energy_eV_per_atom": -0.681, "structure_is_by_analogy": true}], "energy_above_that_mixture_meV_per_atom": 62}, "structure": {"cell": {"a": 10.133, "b": 12.912, "c": 6.466}, "sites": [["Ba", "8j", 0.2482, 0.3679, 0], ["Pd", "4a", 0, 0, 0.25], ["Pd", "8g", 0, 0.2355, 0.25], ["Pd", "8j", 0.1272, 0.6122, 0], ["Ge", "4b", 0.5, 0, 0.25], ["Ge", "8j", 0.1164, 0.1212, 0]], "relaxed_in": "r²SCAN", "before_relaxation": {"source": "a calculated one from the Alexandria database", "space_group": "Ibam", "cell": {"a": 10.36, "b": 13.2, "c": 6.331}, "sites": [["Ba", "8j", 0.2438, 0.3682, 0], ["Pd", "4a", 0, 0, 0.25], ["Pd", "8g", 0, 0.231, 0.25], ["Pd", "8j", 0.1246, 0.6156, 0], ["Ge", "4b", 0.5, 0, 0.25], ["Ge", "8j", 0.1223, 0.1195, 0]]}}, "notes_on_the_results": {"notes": ["No lower state came from starting with parallel or opposed spins."]}, "run_times": {"relaxation_and_ground_state": ["The learned potential PET-MAD, first guess at the structure, which DFT may not use (20 atoms): 17 s on 4 vCPUs (AMD EPYC).", "r²SCAN single point, 2 runs (20 atoms): 21 s (24 k-points, spin-polarised) and 23 s (96 k-points, light settings) on 4 vCPUs (Intel Xeon).", "r²SCAN single point, 10 runs (20 atoms): from 19 s to 61 s (both of those: 96 k-points, spin-polarised, light settings) on 16 vCPUs (Intel Xeon), summing to 5.7 min.", "r²SCAN relaxation (20 atoms, 96 k-points, 6 steps): 32 s on 16 vCPUs (Intel Xeon).", "r²SCAN single point with band energies (20 atoms, 96 k-points, bands at 102 k-points): 52 s on 16 vCPUs (Intel Xeon).", "Together these used 2.0 vCPU-hours."]}}